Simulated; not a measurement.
{"formula": "Y2SnI2", "space_group": "P-3m1", "property": "Mössbauer parameters", "of": {"nucleus": "119Sn"}, "method": {"name": "r²SCAN+rVV10", "program": "dft", "known_error": "In our tests its isomer shifts missed 27 measured ones by 0.12 mm/s on average, and its splittings were typically a quarter off, and too large for tin(II)."}, "notes": ["The parameters are for atoms at rest. Velocities are for the γ ray of 23.87 keV. The splitting has the sign of eQVzz, for the excited level's tabulated quadrupole moment Q of −132 mb (Stone, IAEA, INDC(NDS)-0833, 2021).", "The isomer shift is against CaSnO₃ or SnO₂, from the density at the nucleus by a straight line that is fitted to the measured shifts of 27 sites. How well it ranks similar crystals hasn't been tested.", "Spin–orbit coupling is left out, which can move the gradients at and beside Sn and I. In our tests it moved some heavy elements' by next to nothing, and Bi's in Bi₂Se₃ by over half."], "caution": "The crystal's structure or ground state is in some doubt; see the notes after the results.", "values": {"sites": {"Sn": {"isomer_shift_mm_per_s": 1.85, "quadrupole_splitting_mm_per_s": 0.02, "Vzz_1e21_V_per_m2": -0.28, "asymmetry": 0, "Vzz_axis": "along c"}}}, "structure": {"cell": {"a": 4.363, "c": 10.677}, "sites": [["Y", "2d", "1/3", "2/3", 0.158], ["Sn", "1a", 0, 0, 0], ["I", "2d", "1/3", "2/3", 0.6615]], "relaxed_in": "r²SCAN+rVV10", "starting_structure": "a calculated one from the Alexandria database"}, "ground_state": {"method": "r²SCAN+rVV10", "program": "dft", "energy_above_hull_meV_per_atom": 0, "magnetic_order": "none"}, "notes_on_the_results": {"notes": ["By Löwdin's projections, Sn's valence shell holds 1.38 s and 3.48 p electrons, of which the p orbital along the axis of Vzz holds 1.20 electrons, and the two across it 1.14 each on average. These counts move charge from anions to cations, so they compare only between sites with like neighbours, and to about 0.03 electron. In our tests an imbalance of under 0.2 electron followed the gradient poorly. In a few test crystals an s electron was worth about +3.6 mm/s of shift, and a p electron −0.4.", "The remaining notes are on the crystal's structure and ground state.", "In r²SCAN+rVV10, a gap as narrow as this crystal's is often half the real one, or less.", "Spin–orbit coupling takes the ground state's density of states at the Fermi level from 0.00 to 0.04 per eV per atom."]}, "run_times": {"this_property": ["r²SCAN+rVV10 single point with electric field gradients (5 atoms, 605 k-points): 13 s on 4 vCPUs (Intel Xeon).", "r²SCAN+rVV10 single point (5 atoms, 605 k-points): 16 s on 4 vCPUs (Intel Xeon).", "Together these used 1.9 vCPU-minutes."]}}